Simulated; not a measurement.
{"material": "amorphous SiO₂/largely crystalline HfO₂ with an oxide layer of 50% La and 50% Y", "family": "dipole layers between amorphous silica and largely crystalline hafnia", "design": {"dopant": "Y", "codopant": "La", "share": 50}, "added_cations_1e14_per_cm2": {"La": 3.63, "Y": 3.63}, "method": "Learned potentials made this structure. NEP89 quenched the two films, and PET-MAD relaxed them, and then, with every mass set to 25 u, melted the middle of the stack at 5000 K, held it at 3200 K for 4.5 ps, cooled it to 1400 K in 9 ps and then to 100 K, and relaxed it. r²SCAN at 500 eV (PAW, Γ point, dipole correction) then relaxed it for up to 12 steps, towards 0.12 eV/Å. Atoms tagged 0 stayed where the potentials put them, and those tagged 2 moved as one body. The undoped stacks' and crystalline oxides' values were calculated beforehand in the DFT code, with the same PAW files. A threshold shift is the vacuum step of a blank, which is the same stack with a layer of HfO₂, less this stack's.", "check_against_measurements": "This method missed its check: for six elements, differences between mean shifts were 0.32 V off, where 0.25 was allowed and predicting no change gives 0.44. That supports a large change's direction, and not its size. The other quantities are unchecked. Measured with Y alone, in other stacks: −0.14 V for 0.1 nm of its oxide, and −0.22 V for 0.7 nm (Zheng et al., IEEE Transactions on Electron Devices, 2022).", "limits": "There is no silicon channel, gate metal or fixed charge, and the layer was put at the interface by hand. The potentials have no explicit long-range electrostatics. PET-MAD's energies favour large dipoles more than r²SCAN's do, so it probably exaggerates differences between layers. The slab's free faces can set its gap. The melt's height is fixed by an assumed volume for each oxide, which the added thickness mostly repeats.", "note": "This is one small glass. Its step scatters from glass to glass by 0.6 to 1.2 V, depending on the layer, so only the mean of many is a prediction. A state's shares are as the DFT code divides it among the atoms, and another division would give other shares.", "zero_of_the_shifts": "The blank only adds HfO₂ to HfO₂, which should shift nothing, yet its vacuum step lies 0.26 ± 0.05 V from that of the stack with no layer, for an unknown cause. So the zero of these shifts is unsure by about that much, and those from the blank were mostly more negative than the measured ones.", "threshold_shift_of_all_cells_V": {"mean": -0.47, "standard_error": 0.073, "cells": 127, "mean_from_the_stack_with_no_layer": -0.209}, "r2SCAN": {"vacuum_step_hafnia_less_silica_eV": -1.252, "slab_gap_eV": 4.34, "highest_filled_state_shares": {"O": 0.94, "Si": 0.01, "Hf": 0.02, "La": 0.01, "Y": 0.01}, "lowest_empty_state_shares": {"O": 0.4, "Si": 0.0, "Hf": 0.41, "La": 0.19, "Y": 0.0}, "threshold_shift_V": -0.37, "largest_force_left_eV_per_angstrom": 0.094, "dopants": {"La": {"effective_coordination_number": 5.32, "oxygen_bond_angstrom": 2.425, "share_of_its_oxygens_on_Si": 0.2, "share_of_its_oxygens_on_Hf": 0.8}, "Y": {"effective_coordination_number": 5.67, "oxygen_bond_angstrom": 2.287, "share_of_its_oxygens_on_Si": 0.52, "share_of_its_oxygens_on_Hf": 0.65}}, "Si_O_Si_bridges": 42, "oxygens_on_one_Si": 12, "O_O_bonds": 0}, "structure_from_the_learned_potentials": {"cell_angstrom": [10.5, 10.5, 29.0], "elements": "O Si O Si O O O Si Si Si Si O O O O O O O Si O O O O O O O O Si Si O O O Si Si Si Si O O O O O Si O Si Si O O Si O O O Si Si Si O O Si O O O O O O O O O O Si Si O O Si O O O O Hf O Hf O Hf O O O O O O O Hf O O O O Hf O Hf Hf Hf Hf Hf O O O O O O O O Hf Hf O O O O O O O O Hf Hf O O Hf O Hf O O Hf O Hf O Hf O O Hf O Hf O Hf Hf O Hf O O O O La Y Y O O O La O O O O O Y O Y La O La", "tags": "11100011011101111000110011011101001011001111000111100000000100000100000112211211111112122112122122112222121111211122211212222222211211212212112211111111111111111111", "positions_angstrom": [[8.962, 6.09, 12.267], [2.151, 3.996, 14.364], [6.336, 2.77, 9.563], [8.991, 2.382, 6.32], [5.299, 9.043, 7.219], [9.316, 6.219, 5.234], [3.12, 5.134, 14.956], [9.261, 1.973, 11.447], [4.609, 7.704, 7.802], [2.33, 4.983, 11.457], [5.942, 4.256, 10.144], [1.725, 10.253, 10.066], [9.418, 9.768, 7.581], [0.09, 1.125, 11.856], [7.11, 5.324, 9.743], [2.199, 7.755, 10.451], [4.562, 4.878, 9.503], [3.86, 3.095, 8.107], [1.38, 1.75, 6.679], [6.755, 5.609, 5.226], [3.567, 6.085, 11.666], [4.566, 7.638, 9.436], [10.026, 8.776, 5.233], [5.055, 3.831, 5.967], [5.857, 4.069, 11.794], [8.56, 1.426, 10.073], [8.08, 2.36, 7.674], [3.76, 7.592, 10.852], [9.87, 5.173, 11.293], [8.827, 6.525, 15.051], [10.437, 7.407, 7.432], [8.266, 1.725, 12.67], [5.292, 5.45, 5.9], [2.692, 6.386, 6.251], [2.656, 0.9, 9.41], [8.342, 5.941, 8.86], [6.773, 7.067, 13.454], [9.668, 5.61, 9.742], [0.071, 2.704, 6.592], [8.96, 0.892, 5.615], [2.15, 4.429, 9.933], [1.103, 8.91, 10.633], [9.614, 3.565, 11.358], [0.487, 10.459, 12.934], [9.948, 10.167, 6.083], [8.339, 5.241, 7.419], [8.464, 3.611, 5.401], [7.388, 1.681, 8.958], [0.623, 8.995, 12.183], [2.031, 0.158, 13.393], [2.627, 2.504, 14.914], [4.161, 2.634, 6.585], [5.199, 0.071, 7.734], [8.218, 5.172, 5.8], [0.951, 0.298, 6.081], [2.693, 2.35, 5.913], [10.4, 7.28, 5.801], [2.547, 5.174, 7.344], [3.906, 0.121, 8.712], [10.26, 8.583, 9.846], [8.208, 7.57, 8.7], [5.4, 6.366, 7.267], [3.919, 6.022, 5.217], [6.625, 0.3, 8.442], [1.715, 1.569, 8.242], [0.611, 4.284, 14.393], [4.995, 1.237, 6.608], [9.597, 8.398, 8.431], [3.162, 4.442, 8.672], [3.12, 7.67, 7.145], [1.366, 6.71, 5.399], [8.095, 6.128, 13.638], [5.165, 3.453, 14.493], [1.663, 9.827, 23.779], [1.664, 6.329, 23.783], [9.962, 2.762, 19.863], [4.036, 4.42, 19.589], [1.661, 2.826, 23.78], [6.257, 0.147, 18.229], [0.163, 6.567, 20.08], [0.754, 2.889, 18.313], [3.098, 6.164, 18.679], [10.122, 0.718, 18.105], [5.233, 6.201, 20.154], [10.043, 10.249, 14.202], [4.068, 4.579, 21.77], [4.017, 10.24, 15.082], [9.317, 4.584, 21.769], [2.813, 8.078, 23.355], [5.242, 9.681, 19.719], [0.009, 9.829, 20.164], [9.321, 8.077, 21.77], [0.305, 4.884, 17.645], [2.81, 1.077, 23.352], [6.588, 1.08, 21.966], [1.151, 6.585, 18.271], [0.227, 9.827, 22.25], [5.478, 6.328, 22.254], [4.267, 7.911, 19.516], [9.226, 8.043, 19.694], [9.314, 1.083, 21.767], [1.343, 4.579, 21.965], [9.354, 9.831, 23.718], [9.352, 2.831, 23.72], [7.494, 1.648, 18.671], [9.356, 6.329, 23.725], [7.419, 2.353, 15.326], [7.676, 4.562, 13.9], [1.233, 9.953, 18.341], [3.21, 1.113, 16.275], [6.592, 4.58, 21.964], [4.496, 4.333, 17.562], [2.252, 3.652, 19.387], [5.038, 7.653, 17.637], [4.064, 1.078, 21.769], [6.915, 6.328, 23.783], [4.105, 9.83, 23.727], [10.381, 8.258, 17.993], [6.7, 2.709, 13.354], [8.059, 1.079, 23.351], [2.429, 8.598, 19.131], [4.105, 6.326, 23.723], [8.064, 8.078, 23.354], [1.348, 8.078, 21.964], [2.81, 4.576, 23.354], [6.911, 2.831, 23.781], [6.595, 8.077, 21.965], [5.474, 2.83, 22.253], [6.914, 9.827, 23.78], [9.015, 0.835, 19.727], [10.336, 2.569, 16.486], [5.476, 9.828, 22.254], [5.769, 5.634, 15.8], [7.07, 9.704, 16.671], [0.225, 2.829, 22.25], [5.527, 1.081, 12.979], [8.062, 4.579, 23.353], [1.339, 1.078, 21.963], [3.908, 6.245, 16.606], [0.227, 6.33, 22.254], [5.59, 3.227, 20.081], [5.982, 3.567, 16.365], [4.07, 8.084, 21.772], [4.101, 2.828, 23.722], [7.613, 4.406, 17.273], [4.373, 8.557, 11.966], [5.646, 9.277, 13.753], [5.026, 5.583, 13.642], [2.369, 8.7, 14.825], [0.875, 5.556, 11.779], [7.989, 6.662, 19.009], [3.146, 1.81, 10.626], [7.268, 7.185, 16.848], [1.789, 10.04, 16.404], [2.185, 1.325, 18.086], [4.223, 7.522, 14.76], [2.678, 3.901, 12.693], [5.051, 1.496, 17.104], [3.456, 1.659, 12.701], [7.933, 9.642, 19.366], [9.422, 4.344, 15.725], [7.766, 4.324, 19.629], [2.058, 7.169, 16.484], [9.028, 0.738, 15.954]]}, "structure_after_r2SCAN": {"cell_angstrom": [10.5, 10.5, 29.0], "elements": "O Si O Si O O O Si Si Si Si O O O O O O O Si O O O O O O O O Si Si O O O Si Si Si Si O O O O O Si O Si Si O O Si O O O Si Si Si O O Si O O O O O O O O O O Si Si O O Si O O O O Hf O Hf O Hf O O O O O O O Hf O O O O Hf O Hf Hf Hf Hf Hf O O O O O O O O Hf Hf O O O O O O O O Hf Hf O O Hf O Hf O O Hf O Hf O Hf O O Hf O Hf O Hf Hf O Hf O O O O La Y Y O O O La O O O O O Y O Y La O La", "tags": "11100011011101111000110011011101001011001111000111100000000100000100000112211211111112122112122122112222121111211122211212222222211211212212112211111111111111111111", "positions_angstrom": [[8.847, 6.217, 12.115], [1.858, 4.16, 14.15], [6.217, 2.829, 9.405], [8.991, 2.382, 6.32], [5.299, 9.043, 7.219], [9.316, 6.219, 5.234], [2.866, 5.298, 14.666], [9.176, 2.089, 11.446], [4.609, 7.704, 7.802], [2.217, 5.076, 11.347], [5.885, 4.296, 10.039], [1.734, 10.269, 10.034], [9.418, 9.768, 7.581], [-0.06, 1.102, 11.618], [7.099, 5.33, 9.722], [2.137, 7.737, 10.206], [4.525, 4.965, 9.435], [3.86, 3.095, 8.107], [1.38, 1.75, 6.679], [6.755, 5.609, 5.226], [3.471, 6.15, 11.548], [4.598, 7.678, 9.431], [10.026, 8.776, 5.233], [5.055, 3.831, 5.967], [5.718, 4.094, 11.655], [8.352, 1.55, 10.156], [8.08, 2.36, 7.674], [3.662, 7.66, 10.755], [9.823, 5.265, 11.252], [8.562, 6.68, 14.84], [10.437, 7.407, 7.432], [8.312, 1.937, 12.793], [5.292, 5.45, 5.9], [2.692, 6.386, 6.251], [2.667, 0.922, 9.404], [8.342, 5.941, 8.86], [6.557, 7.195, 13.189], [9.685, 5.616, 9.679], [0.071, 2.704, 6.592], [8.96, 0.892, 5.615], [2.086, 4.444, 9.868], [1.115, 8.919, 10.556], [9.607, 3.656, 11.341], [0.364, 10.527, 12.754], [9.948, 10.167, 6.083], [8.339, 5.241, 7.419], [8.464, 3.611, 5.401], [7.309, 1.725, 8.928], [0.778, 9.016, 12.147], [1.805, 0.444, 13.319], [2.313, 2.712, 14.787], [4.161, 2.634, 6.585], [5.199, 0.071, 7.734], [8.218, 5.172, 5.8], [0.951, 0.298, 6.081], [2.693, 2.35, 5.913], [10.4, 7.28, 5.801], [2.547, 5.174, 7.344], [3.906, 0.121, 8.712], [10.207, 8.644, 9.866], [8.208, 7.57, 8.7], [5.4, 6.366, 7.267], [3.919, 6.022, 5.217], [6.625, 0.3, 8.442], [1.715, 1.569, 8.242], [0.33, 4.501, 14.148], [4.995, 1.237, 6.608], [9.597, 8.398, 8.431], [3.162, 4.442, 8.672], [3.12, 7.67, 7.145], [1.366, 6.71, 5.399], [7.881, 6.284, 13.415], [4.902, 3.497, 14.218], [1.168, 10.042, 23.401], [1.169, 6.544, 23.405], [9.514, 2.939, 19.491], [3.591, 4.613, 19.242], [1.166, 3.041, 23.401], [5.878, 0.249, 17.813], [-0.266, 6.765, 19.705], [0.35, 3.04, 17.971], [2.675, 6.349, 18.34], [9.701, 0.893, 17.725], [4.79, 6.402, 19.795], [9.818, 10.202, 13.905], [3.573, 4.794, 21.391], [3.762, 10.438, 14.79], [8.823, 4.799, 21.39], [2.319, 8.292, 22.976], [4.808, 9.885, 19.33], [-0.452, 10.023, 19.79], [8.826, 8.291, 21.392], [-0.106, 5.034, 17.314], [2.315, 1.292, 22.974], [6.094, 1.294, 21.588], [0.74, 6.762, 17.887], [-0.267, 10.042, 21.872], [4.984, 6.543, 21.876], [3.835, 8.114, 19.163], [8.815, 8.232, 19.321], [8.82, 1.298, 21.389], [0.848, 4.794, 21.587], [8.859, 10.046, 23.34], [8.857, 3.046, 23.341], [7.032, 1.804, 18.289], [8.861, 6.543, 23.347], [7.154, 2.544, 15.155], [7.415, 4.734, 13.671], [0.808, 10.108, 17.98], [2.821, 1.222, 16.01], [6.098, 4.795, 21.585], [4.104, 4.507, 17.256], [1.818, 3.823, 19.033], [4.667, 7.857, 17.32], [3.569, 1.293, 21.391], [6.42, 6.543, 23.404], [3.61, 10.044, 23.349], [9.959, 8.42, 17.606], [6.55, 2.82, 13.183], [7.565, 1.294, 22.973], [1.983, 8.752, 18.778], [3.61, 6.541, 23.344], [7.569, 8.293, 22.975], [0.853, 8.293, 21.585], [2.316, 4.791, 22.975], [6.417, 3.045, 23.402], [6.1, 8.292, 21.587], [4.98, 3.045, 21.875], [6.419, 10.042, 23.402], [8.568, 1.03, 19.326], [10.07, 2.69, 16.096], [4.981, 10.042, 21.876], [5.451, 5.721, 15.555], [6.675, 9.852, 16.166], [-0.27, 3.044, 21.872], [5.498, 1.156, 12.777], [7.567, 4.794, 22.975], [0.844, 1.293, 21.584], [3.56, 6.413, 16.312], [-0.268, 6.544, 21.875], [5.138, 3.422, 19.727], [5.62, 3.656, 16.15], [3.575, 8.299, 21.394], [3.607, 3.043, 23.344], [7.252, 4.559, 17.003], [4.081, 8.692, 11.887], [5.495, 9.411, 13.657], [4.839, 5.679, 13.438], [2.133, 8.806, 14.464], [0.81, 5.744, 11.685], [7.56, 6.848, 18.692], [3.132, 1.857, 10.602], [6.914, 7.304, 16.528], [1.484, 10.119, 16.089], [1.775, 1.451, 17.791], [4.002, 7.658, 14.562], [2.464, 3.959, 12.537], [4.665, 1.667, 16.797], [3.403, 1.8, 12.69], [7.51, 9.805, 18.905], [9.082, 4.461, 15.458], [7.325, 4.528, 19.314], [1.7, 7.304, 16.122], [8.745, 0.867, 15.521]]}, "run_times": ["melt and quench of 2 cells with the learned potential PET-MAD, 64 runs (164 atoms): 2,555 to 6,030 s each on 4 vCPUs (AMD EPYC, Intel Xeon).", "r²SCAN relaxation, 128 runs (164 atoms): 91 to 1,056 s each on 16 vCPUs (AMD EPYC, Intel Xeon).", "HSE06 single point, 4 runs (164 atoms): 394 to 1,043 s each on 16 vCPUs (AMD EPYC, Intel Xeon)."]}